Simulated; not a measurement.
{"formula": "Tl5Mn3Cl12", "space_group": "P-62m", "property": "magnetic ground state among collinear orders", "method": {"name": "r²SCAN+U+rVV10 (U = 1.7 eV on Mn)", "program": "dft", "known_error": "On oxides and halides with a U in our tests, it told rightly whether a magnet has a net moment or is an antiferromagnet in 158 of 184, missed measured ordered moments by 0.3 μB on average, and gave an order to 10 of 11 that really have none. Its competing phases and elements may have used any of our builds. Put on one zero, their energies agreed within 0.13 meV per atom in nine of ten, but about one magnetic run in fifty ended in another state."}, "notes": ["The moments are spins alone, and a site's is that within a sphere whose radius is about 0.4 of its atom's shortest bond.", "A label such as Tl1 counts that element's sites, in the structure's order.", "The values with spin–orbit coupling rest on a further run, with no atom moved and the spins started along c. All the others leave it out.", "The polarisation is averaged over about 0.1 eV.", "Moments that are too large can reverse the polarisation's sign, as they do in iron."], "caution": "Some of these results are doubtful; see the notes after them.", "structure": {"cell": {"a": 12.612, "c": 3.829}, "sites": [["Tl", "2c", "1/3", "2/3", 0], ["Tl", "3f", 0.2822, 0, 0], ["Mn", "3g", 0.6647, 0, 0.5], ["Cl", "3f", 0.5299, 0, 0], ["Cl", "3f", 0.802, 0, 0], ["Cl", "6k", 0.2292, 0.7822, 0.5]], "relaxed_in": "r²SCAN+U+rVV10 (U = 1.7 eV on Mn)", "starting_structure": "a calculated one from the Alexandria database"}, "values": {"magnetic_order": "ferromagnetic", "kind_of_order_is_decided_in_this_method": false, "net_moment_μB_per_formula_unit": 14.17, "magnetisation_T": 0.31, "site_moments_μB": {"Tl1": -0.05, "Mn": 4.44, "Cl1": 0.04}, "spin_polarisation_at_fermi_level_percent": 64, "with_spin_orbit": {"sizes_of_spin_moments_μB": {"Mn": 4.44}, "net_spin_moment_μB_per_formula_unit": 14.2}, "without_it_on_the_same_k_points": {"sizes_of_spin_moments_μB": {"Mn": 4.44}, "net_spin_moment_μB_per_formula_unit": 14.2}, "list_of_orders": [{"order": "parallel spins", "energy_meV_per_magnetic_atom": 0}, {"order": "spins opposed in none of the Mn–Mn pairs at 3.83 Å, 1/3 at 7.26 Å and 2/3 at 7.32 Å", "energy_meV_per_magnetic_atom": 4.9}, {"order": "spins opposed in none of the Mn–Mn pairs at 3.83 Å, 2/3 at 7.26 Å and 2/3 at 7.32 Å", "energy_meV_per_magnetic_atom": 8.2}, {"order": "spins opposed in none of the Mn–Mn pairs at 3.83 Å, 2/3 at 7.26 Å and none at 7.32 Å", "energy_meV_per_magnetic_atom": 9.2}, {"order": "spins opposed in all of the Mn–Mn pairs at 3.83 Å, 2/3 at 7.26 Å and 2/3 at 7.32 Å", "energy_meV_per_magnetic_atom": 12.6}]}, "ground_state": {"method": "r²SCAN+U+rVV10", "program": "dft", "energy_above_hull_meV_per_atom": 48}, "notes_on_the_results": {"notes": ["By their coarse meshes of k-points, the list's energies can be several meV off.", "The magnetic order is undecided, since the lowest states are too close to rank with confidence. One of them has opposed spins and no net moment, and the values are for another.", "This is the lowest state found from 13 collinear starts. The list's distances and energies, per Mn, are from rougher runs with fewer k-points, on the structure relaxed from parallel spins. With the two compared states relaxed and with the full k-points, the best other state lies 3.6 meV per Mn higher. The list leaves out further states, from +9.5 up.", "The electrons with a U may settle in several states, and this is the lowest that a search found in this cell.", "It isn't a half-metal: the minority spin has a gap of 3.07 eV, but the Fermi level lies 0.12 eV below it.", "The crystal comes out as a metal with its U, which suits insulators: a U favours moments, and an order of charges or orbitals that would open a gap can be missed."]}}